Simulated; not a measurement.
{"formula": "Ca6PuO8", "space_group": "Fm-3m", "property": "electric field gradients and quadrupole couplings", "method": {"name": "r²SCAN+U (U = 1 eV on Pu)", "program": "dft", "known_error": "In our tests on 74 crystals, none a known magnet or with a U, 83 quadrupole couplings lay typically 10% from the measured ones, but small ones can be far off, and in four salts with nearly degenerate d orbitals Fe's Mössbauer splittings were mostly 1.6 to 3 times too large."}, "notes": ["The gradients are for atoms at rest. Vzz is the tensor's principal value of largest size. A coupling is the size of eQVzz/h, for the isotope's tabulated quadrupole moment Q (Stone, IAEA, INDC(NDS)-0833, 2021). A site's number counts its element's sites in the structure's order.", "Spin–orbit coupling is left out, which can move the gradients at and beside Pu. In our tests it moved some heavy elements' by next to nothing, and Bi's in Bi₂Se₃ by over half.", "The gradients are those of the magnetic state, whose order, uneven filling of the orbitals or slight distortion can give a site a gradient or an asymmetry that the structure's symmetry forbids. Where it makes a site's atoms differ, the largest is given. An NQR line leaves out the hyperfine field of that order, which would split it.", "The remaining notes are on the crystal's structure and ground state.", "With spin–orbit coupling a gap in r²SCAN+U is usually too narrow, so it needn't be nearer the real one than the gap without.", "r²SCAN+U can choose the wrong magnetic order, or give one to a crystal that really has none."], "caution": "The crystal's structure or ground state is in some doubt; see the notes after the results.", "structure": {"cell": {"a": 9.651}, "sites": [["Ca", "24d", 0, 0.25, 0.25], ["Pu", "4a", 0, 0, 0], ["O", "8c", 0.25, 0.25, 0.25], ["O", "24e", 0.2289, 0, 0]], "relaxed_in": "r²SCAN+U (U = 1 eV on Pu)", "starting_structure": "a calculated one from the Alexandria database"}, "values": {"sites": {"Ca": {"Vzz_1e21_V_per_m2": 1.2, "asymmetry": 0.65, "isotope": "43Ca", "quadrupole_coupling_size_MHz": 1.19, "highest_NQR_line_MHz": 0.243}, "Pu": {"Vzz_1e21_V_per_m2": 0.0}, "O1": {"Vzz_1e21_V_per_m2": 0.0}, "O2": {"Vzz_1e21_V_per_m2": -0.75, "asymmetry": 0.0, "Vzz_axis": "along ⟨100⟩ (towards a neighbouring Pu)", "isotope": "17O", "quadrupole_coupling_size_MHz": 0.464, "highest_NQR_line_MHz": 0.139}}}, "ground_state": {"method": "r²SCAN+U", "program": "dft", "energy_above_hull_meV_per_atom": 81, "magnetic_order": "ferromagnetic", "kind_of_order_is_decided_in_this_method": false}, "notes_on_the_results": {"notes": ["By Löwdin's projections, O2's p orbital along the axis of Vzz holds 1.65 electrons, and the two across it 1.66 each on average. These counts move charge from anions to cations, so they compare only between sites with like neighbours, and to about 0.03 electron. In our tests an imbalance of under 0.2 electron followed the gradient poorly.", "The remaining notes are on the crystal's structure and ground state.", "The ground state's moments on plutonium are the spins alone, without the orbital moments that spin–orbit coupling brings. The real moments on plutonium, and their order, may be quite different, or they may vanish.", "The magnetic order is undecided, since the lowest states are too close to rank with confidence.", "The gap depends on the order: in r²SCAN+U and on the same k-points, another state, with opposed spins and no net moment, has a gap that is 0.13 eV wider.", "The electrons with a U may settle in several states, and this is the lowest that a search found in this cell."]}, "run_times": {"this_property": ["r²SCAN+U single point with electric field gradients (15 atoms, 6×6×6 k-mesh, spin-polarised): 48 s on 4 vCPUs (Intel Xeon).", "r²SCAN+U single point (15 atoms, 6×6×6 k-mesh, spin-polarised): 46 s on 4 vCPUs (Intel Xeon).", "Together these used 6.3 vCPU-minutes."]}}